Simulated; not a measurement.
{"formula": "K3Ca2USe6", "space_group": "C2/m", "property": "electric field gradients and quadrupole couplings", "method": {"name": "r²SCAN+rVV10", "program": "dft", "known_error": "In our tests on 74 crystals, none a known magnet or with a U, 83 quadrupole couplings lay typically 10% from the measured ones, but small ones can be far off, and in four salts with nearly degenerate d orbitals Fe's Mössbauer splittings were mostly 1.6 to 3 times too large."}, "notes": ["The gradients are for atoms at rest. Vzz is the tensor's principal value of largest size. A coupling is the size of eQVzz/h, for the isotope's tabulated quadrupole moment Q (Stone, IAEA, INDC(NDS)-0833, 2021). A site's number counts its element's sites in the structure's order.", "Spin–orbit coupling is left out, which can move the gradients at and beside U. In our tests it moved some heavy elements' by next to nothing, and Bi's in Bi₂Se₃ by over half.", "The gradients are those of the magnetic state, whose order, uneven filling of the orbitals or slight distortion can give a site a gradient or an asymmetry that the structure's symmetry forbids. Where it makes a site's atoms differ, the largest is given. An NQR line leaves out the hyperfine field of that order, which would split it.", "The remaining notes are on the crystal's structure and ground state.", "A partly filled 5f shell has several states in r²SCAN, and a calculation can end in one that is up to 0.1 eV per atom above the lowest, with another gap and another ranking of the magnetic orders.", "The ground state's moments on uranium are the spins alone, without the orbital moments that spin–orbit coupling brings. The real moments on uranium, and their order, may be quite different, or they may vanish.", "r²SCAN puts the filled 5f levels of uranium too high and the empty ones too low, so the real gap may be much wider than r²SCAN's.", "With spin–orbit coupling a gap in r²SCAN+rVV10 is usually too narrow, so it needn't be nearer the real one than the gap without.", "r²SCAN+rVV10 can choose the wrong magnetic order, or give one to a crystal that really has none."], "caution": "The crystal's structure or ground state is in some doubt; see the notes after the results.", "values": {"sites": {"K1": {"Vzz_1e21_V_per_m2": -1.82, "asymmetry": 0.46, "Vzz_axis": "at 39° to its shortest bond (to Se)", "isotope": "39K", "quadrupole_coupling_size_MHz": 2.65, "highest_NQR_line_MHz": 1.37}, "K2": {"Vzz_1e21_V_per_m2": -1.5, "asymmetry": 0.05, "Vzz_axis": "at 34° to its shortest bond (to Se)", "isotope": "39K", "quadrupole_coupling_size_MHz": 2.19, "highest_NQR_line_MHz": 1.09}, "Ca": {"Vzz_1e21_V_per_m2": 0.67, "asymmetry": 0.11, "isotope": "43Ca", "quadrupole_coupling_size_MHz": 0.659, "highest_NQR_line_MHz": 0.141}, "U": {"Vzz_1e21_V_per_m2": null}, "Se1": {"Vzz_1e21_V_per_m2": 2.48, "asymmetry": 0.31}, "Se2": {"Vzz_1e21_V_per_m2": 2.52, "asymmetry": 0.29}}}, "structure": {"cell": {"a": 7.324, "b": 12.678, "c": 7.903, "beta": 107.99}, "sites": [["K", "2a", 0, 0, 0], ["K", "4g", 0, 0.3279, 0], ["Ca", "4h", 0, 0.1661, 0.5], ["U", "2d", 0, 0.5, 0.5], ["Se", "4i", 0.2569, 0, 0.7086], ["Se", "8j", 0.2262, 0.3429, 0.7074]], "relaxed_in": "r²SCAN+rVV10", "starting_structure": "a calculated one from the Alexandria database"}, "ground_state": {"method": "r²SCAN+rVV10", "program": "dft", "energy_above_hull_meV_per_atom": 0, "magnetic_order": "antiferromagnetic"}, "notes_on_the_results": {"notes": ["In 10²¹ V/m², Vzz comes out as +4.33 (asymmetry 0.10) at U. That isn't given as a value, since the f shell may be partly filled, and this calculation can't be relied on for which of its orbitals are filled.", "The remaining notes are on the crystal's structure and ground state.", "The spins lie 7.3 Å or more apart and hardly couple, so they would be paramagnetic at all but the lowest temperatures.", "The ground state's band edges weren't searched for again with spin–orbit coupling, so its gap with that may be too wide."]}, "run_times": {"this_property": ["r²SCAN+rVV10 single point with electric field gradients (24 atoms, 90 k-points, spin-polarised): 2.6 min on 16 vCPUs (AMD EPYC)."]}}